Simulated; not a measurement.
{"formula": "Cd(HF2)2", "space_group": "Fddd", "property": "Bader charges", "method": {"name": "r²SCAN, with Bader's analysis of the density", "program": "our DFT code", "known_error": "In our tests on over 100 crystals, our DFT code's and VASP's mean charges of an element differed by 0.01 e in the median, and by about 0.3 e at most, in perchlorates, where our DFT code's match a calculation with all the electrons."}, "notes": ["A Bader charge is not an oxidation state: in a salt it's usually smaller, and in an alloy it also counts how the atoms share the space.", "Our own script averages the atoms' charges, and gives any maximum of the density on a bond between two like atoms of a non-metal or metalloid to those atoms.", "The remaining notes are on the crystal's structure and ground state.", "The gap of a halide in r²SCAN is typically 25 to 35% too narrow, by our tests."], "values": {"mean_charges_e": {"Cd": 1.58, "H": 0.74, "F": -0.77}, "mean_basin_volumes_Å3": {"Cd": 13.3, "H": 0.8, "F": 14.1}}, "structure": {"origin_choice": 2, "cell": {"a": 5.516, "b": 9.991, "c": 10.383}, "sites": [["Cd", "8a", 0.125, 0.125, 0.125], ["H", "16g", 0.125, 0.125, 0.5049], ["F", "32h", 0.0361, 0.3041, 0.9924]], "relaxed_in": "r²SCAN", "starting_structure": "a calculated one, made by putting other elements into a structure from the Materials Project or the Crystallography Open Database and relaxing it with the learned potential PET-OMat"}, "ground_state": {"method": "r²SCAN", "program": "our DFT code", "energy_above_hull_meV_per_atom": 0, "magnetic_order": "none"}, "run_times": {"this_property": ["Our DFT code, r²SCAN single point with Bader charges (14 atoms, 256 k-points): 12 s on 4 vCPUs (AMD EPYC)."]}}